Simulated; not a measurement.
{"formula": "Ba2GaSbN", "space_group": "P2_1/m", "property": "electric field gradients and quadrupole couplings", "method": {"name": "r²SCAN+rVV10", "program": "dft", "known_error": "In our tests on 74 crystals, 83 quadrupole couplings of various elements lay typically 10% from the measured ones, and within 25% four times in five, though small ones can be far off."}, "notes": ["The gradients are for atoms at rest. Vzz is the tensor's principal value of largest size. A coupling is the size of eQVzz/h, for the isotope's tabulated quadrupole moment Q (Stone, IAEA, INDC(NDS)-0833, 2021). A site's number counts its element's sites in the structure's order.", "Spin–orbit coupling is left out, which can move the gradients at and beside Sb. In our tests it moved some heavy elements' by next to nothing, and Bi's in Bi₂Se₃ by over half."], "caution": "Some of these results are doubtful; see the notes after them.", "values": {"sites": {"Ba1": {"Vzz_1e21_V_per_m2": 5.35, "asymmetry": 0.07, "isotope": "137Ba", "quadrupole_coupling_size_MHz": 30.6, "highest_NQR_line_MHz": 15.3}, "Ba2": {"Vzz_1e21_V_per_m2": -2.03, "asymmetry": 0.96, "isotope": "137Ba", "quadrupole_coupling_size_MHz": 11.6, "highest_NQR_line_MHz": 6.64}, "Ga": {"Vzz_1e21_V_per_m2": -11.2, "asymmetry": 0.29, "isotope": "69Ga", "quadrupole_coupling_size_MHz": 46.5, "highest_NQR_line_MHz": 23.6}, "Sb": {"Vzz_1e21_V_per_m2": -18.7, "asymmetry": 0.63, "Vzz_axis": "at 80° to its shortest bond (to Ga)", "isotope": "121Sb", "quadrupole_coupling_size_MHz": 245, "highest_NQR_line_MHz": 68.9}, "N": {"Vzz_1e21_V_per_m2": 2.43, "asymmetry": 0.99, "isotope": "14N", "quadrupole_coupling_size_MHz": 1.2, "highest_NQR_line_MHz": 1.2}}}, "structure": {"cell": {"a": 7.296, "b": 4.294, "c": 9.782, "beta": 111.76}, "sites": [["Ba", "2e", 0.203, 0.25, 0.3778], ["Ba", "2e", 0.2066, 0.25, 0.9745], ["Ga", "2e", 0.5471, 0.25, 0.7352], ["Sb", "2e", 0.683, 0.25, 0.2929], ["N", "2e", 0.8195, 0.25, 0.8414]], "relaxed_in": "r²SCAN+rVV10", "starting_structure": "a calculated one from the Alexandria database"}, "ground_state": {"method": "r²SCAN+rVV10", "program": "dft", "energy_above_hull_meV_per_atom": 127, "magnetic_order": "none"}, "notes_on_the_results": {"notes": ["By Löwdin's projections, Sb's p orbital along the axis of Vzz holds 1.38 electrons, and the two across it 1.13 each on average. These counts move charge from anions to cations, so they compare only between sites with like neighbours, and to about 0.03 electron. In our tests such counts followed large changes of a gradient, but not always those of about 10%.", "At Ba1, Ba2, Ga and N, a coarser mesh of k-points may change the gradient by up to a quarter, or by 0.04 × 10²¹ V/m² where it is small.", "Where the asymmetry is near 1, Vzz's sign and axis say little."]}, "run_times": {"this_property": ["r²SCAN+rVV10 single point with electric field gradients, 2 runs (10 atoms): 42 s (700 k-points) and 69 s (1,404 k-points) on 16 vCPUs (Intel Xeon).", "r²SCAN+rVV10 single point (10 atoms, 320 k-points): 29 s on 16 vCPUs (Intel Xeon).", "Together these used 37 vCPU-minutes."]}}